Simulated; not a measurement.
{"series": "Ge on Ga in GaP", "what_changes": "the dopant's concentration, and with it the shape of its ordered array", "about": "These values are gathered from the members' own records, and the series may have further members that aren't given here. A pair of members is compared in the methods that have both. The methods disagree on it if two put it in opposite orders, each by more than any stated margin, and it's otherwise too close to tell if one is within that margin. Signs are counted likewise. A percentage is null where the mean size is within the margin. Agreement between methods doesn't show that they're right.", "quantities": [{"quantity": "the lattice's mean linear strain over the dopants' density, in Å³", "methods_and_checks": [{"for": ["1.56% of the Ga sites (3.9×10²⁰ cm⁻³)", "3.12% of the Ga sites (7.7×10²⁰ cm⁻³)"], "about": "r²SCAN in VASP 6.6.1 (our patched build): the stress of an ordered supercell, relaxed at the undoped lattice, over the host's stiffness. Against measured lattices, for 17 dopants in Si, Ge, diamond, GaAs, GaSb and two oxides, the median error in the strain over the dopants' density was 0.25 Å³, or 9%, with every sign right, which passed our check. In those oxides, Nb's in SrTiO₃ was 1% too large, and Sn's in In₂O₃ 37% too small. It has no layered host."}, {"for": ["6.25% of the Ga sites (1.5×10²¹ cm⁻³)"], "about": "r²SCAN in VASP 6.6.1 (our patched build): the stress of an ordered supercell, relaxed at the undoped lattice, over the host's stiffness. Against measured lattices, for 17 dopants in Si, Ge, diamond, GaAs, GaSb and two oxides, the median error in the strain over the dopants' density was 0.25 Å³, or 9%, with every sign right, which passed our check. In those oxides, Nb's in SrTiO₃ was 1% too large, and Sn's in In₂O₃ 37% too small. It has no layered host. "}], "members": [{"member": "1.56% of the Ga sites (3.9×10²⁰ cm⁻³)", "note": "In r²SCAN, TASK and LAK its carriers are neither clearly free nor clearly bound. In r²SCAN, TASK and LAK a band edge isn't well defined.", "r²SCAN": 0.75}, {"member": "3.12% of the Ga sites (7.7×10²⁰ cm⁻³)", "note": "In r²SCAN, TASK and LAK its carriers are neither clearly free nor clearly bound. In r²SCAN, TASK and LAK a band edge isn't well defined.", "r²SCAN": 0.69}, {"member": "6.25% of the Ga sites (1.5×10²¹ cm⁻³)", "note": "In HSE06, TASK and LAK it has a moment. In HSE06, TASK and LAK its carriers are neither clearly free nor clearly bound. In HSE06, TASK and LAK a band edge isn't well defined. In r²SCAN it mixes so much with the band that its mass is rough.", "r²SCAN": 0.79}]}]}